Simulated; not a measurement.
{"formula": "BiAlO3", "space_group": "R3c", "property": "surface energy and band edges", "of": {"face": "(0 0 0 1)", "terminations": ["half a plane of O, with Bi at 0.51 Å beneath it as cut", "half a plane of O, with Al at 0.95 Å beneath it as cut"]}, "method": {"name": "r²SCAN on a slab", "program": "dft"}, "notes": ["The cut leaves half of one plane on each side, and a face that ends in a whole plane can have very different values.", "The slab's two sides differ, so its energy and stress are their means, and any pair of numbers is in the order of the terminations.", "The slab is bare and stoichiometric. A learned potential (PET-OMat) chose its cut and starting positions, from which r²SCAN relaxed it, with its middle held.", "The values leave out spin–orbit coupling.", "The remaining notes are on the crystal's structure and ground state.", "The measured crystal that matches it was made under high pressure, and may be only metastable at normal pressure.", "A real form can lie above another if it is made at high pressure or temperature. DFT can also misrank two forms, as r²SCAN puts rutile above anatase, and hcp Co above bcc.", "With spin–orbit coupling a gap in r²SCAN is usually too narrow, so it needn't be nearer the real one than the gap without."], "caution": "Some of these results are doubtful; see the notes after them.", "values": {"mean_surface_energy_J_per_m2": null, "ionisation_energy_eV": null, "electron_affinity_eV": null}, "structure": {"cell": {"a": 5.373, "c": 13.357}, "sites": [["Bi", "6a", 0, 0, 0], ["Al", "6a", 0, 0, 0.2241], ["O", "18b", 0.1353, 0.3445, 0.295]], "relaxed_in": "r²SCAN", "starting_structure": "a measured one from the Crystallography Open Database", "slab": {"atoms": 100, "thickness_A": 22.3, "surface_cell": {"a": 5.37, "b": 9.31, "gamma": 90.0}}}, "ground_state": {"method": "r²SCAN", "program": "dft", "energy_above_hull_meV_per_atom": 53, "magnetic_order": "none"}, "notes_on_the_results": {"notes": ["More than 3.5 Å below the face, neighbouring atoms move 0.6 Å against each other as the slab relaxes, so it may no longer be a piece of this crystal. So its figures are unreliable, and none is given as a value.", "The cut breaks 12.0 Al–O (1.87 to 1.98 Å) and 12.0 Bi–O (2.29 to 2.54 Å) bonds per nm², besides 6.0 Bi–O (2.93 Å) contacts, for the two new faces together.", "The remaining notes are on the crystal's structure and ground state.", "Another structure of this formula, one built by analogy with a form of BiGaO₃, in space group Pcca, lies 7 meV per atom below the crystal.", "Without spin–orbit coupling, a wide gap in r²SCAN of an oxide of Bi is typically within about 10% of the measured edge of absorption."], "on_the_method": {"known_error": "None applies, since it gives no value."}}, "run_times": {"this_property": ["The learned potential PET-OMat, first guess at the structure, which DFT may not use (10 atoms): 12 s on 4 vCPUs (AMD EPYC).", "The learned potential PET-OMat, screening and relaxations of candidate slabs, 5 runs (at most 128 atoms): from 74 s (1 face) to 12 min (13 faces) on 16 vCPUs (AMD EPYC), summing to 22 min.", "r²SCAN single point, 13 runs: from 15 s (50 atoms, 16 k-points, cell with vacuum) to 18 min (100 atoms, 66 k-points, cell with vacuum) on 16 vCPUs, summing to 31 min.", "r²SCAN single point, 6 runs: from 6 s (10 atoms, 112 k-points) to 29 s (20 atoms, 72 k-points) on 4 vCPUs, summing to 80 s.", "r²SCAN relaxation in a fixed cell, 4 runs (cell with vacuum): from 4.3 min (60 atoms, 6 k-points, 10 steps) to 6.9 min (100 atoms, 6 k-points, 12 steps) on 16 vCPUs, summing to 24 min.", "r²SCAN single point with band energies (100 atoms, 12 k-points, bands at 22 k-points, cell with vacuum): 5.6 min on 16 vCPUs (AMD EPYC).", "r²SCAN single point with band energies (10 atoms, 4×4×4 k-mesh, bands at 1 k-point): 4 s on 4 vCPUs (AMD EPYC).", "HSE06 single point with band energies (10 atoms, 4×4×4 k-mesh, bands at 1 k-point): 19 s on 16 vCPUs (Intel Xeon).", "Together these used 22 vCPU-hours.", "These runs were for 7 cuts of its faces together."]}}